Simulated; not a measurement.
{"formula": "Zr2Nb", "space_group": "P4/nmm", "property": "orbital make-up of the electronic states", "method": {"name": "r²SCAN, with Löwdin's projections of the states", "program": "our DFT code", "known_error": "In our tests on 61 crystals, our DFT code and VASP agreed within 0.05 eV on a centre and 1 point on a share nine times in ten, but another choice of orbitals often changes a share by 10 to 60% of itself, and typically moves a centre by 0.1 eV, or by 0.3 for an early metal's d and 0.7 for a metal's p."}, "notes": ["Our DFT code projects the states on free atoms' orbitals, made orthogonal by Löwdin's method, and our own script averages over energy, so counts and shares are approximate.", "A shell's centre is the mean energy of the middle 80% of its filled states, over all its element's atoms, and its marks are the means around their 10% and 90% points. Its count includes its share of the bonds, so a formally empty shell has one too.", "Energies are from the Fermi level, and states are counted down to −17 eV. A shell may have gaps between its marks, so its centre is a mean and needn't be a level. Weight in a distant band can pull a mark far out, and the centre too.", "Densities of states are of both spins, and are converged to about 5%, except beside narrow peaks and in dips. Those at the Fermi level are averaged over about 0.1 eV, so beside a steep edge they take in its tail.", "The rest of the states lies in shells that aren't named, such as most elements' outer s, or in no orbital, as between the atoms. Most metals' empty p shells aren't projected on, so their neighbours' counts and shares take in part of that weight."], "values": {"filled_shells": {"Zr 4d": {"electrons_per_atom": 3.1, "centre_eV": -1.36, "lower_mark_eV": -2.8, "upper_mark_eV": -0.3}, "Nb 4d": {"electrons_per_atom": 4.3, "centre_eV": -1.66, "lower_mark_eV": -3.1, "upper_mark_eV": -0.4}}, "states_at_the_fermi_level_per_eV_per_atom": 1.4, "mean_states_per_eV_per_atom_in_ranges_from_the_fermi_level": {"−1.5 to 0 eV": 1.41, "−0.3 to 0 eV": 1.35, "0 to 0.3 eV": 1.39, "0 to 1.5 eV": 1.04}, "shares_at_the_fermi_level_percent": {"Zr 4d": 61, "Nb 4d": 24, "the rest": 14}, "states_at_the_fermi_level_per_eV_per_atom_of_its_element": {"Zr 4d": 1.29, "Nb 4d": 1.03}}, "structure": {"origin_choice": 2, "cell": {"a": 3.349, "c": 11.507}, "sites": [["Zr", "2c", 0.25, 0.25, 0.0915], ["Zr", "2c", 0.25, 0.25, 0.7238], ["Nb", "2c", 0.25, 0.25, 0.4371]], "relaxed_in": "r²SCAN", "starting_structure": "a calculated one from the Alexandria database"}, "ground_state": {"method": "r²SCAN", "program": "our DFT code", "energy_above_hull_meV_per_atom": 65, "magnetic_order": "none"}, "notes_on_the_results": {"notes": ["Within 1.5 eV of the Fermi level the density of states, per eV and atom and averaged over about 0.1 eV, is highest (2.03) at −1.20 eV. It stays above half of that from −1.43 to +0.78 eV. Within 1.5 eV of the Fermi level it is lowest (0.56) at +1.35 eV."]}, "run_times": {"this_property": ["Our DFT code, r²SCAN single point with density of states (6 atoms, 363 k-points, 2,400-point k-mesh for the density of states): 40 s on 4 vCPUs (Intel Xeon)."]}}